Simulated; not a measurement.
{"formula": "MnGeSe3", "space_group": "P2_1/m", "property": "band gap", "method": {"name": "HSE06, without phonons or spin–orbit coupling", "program": "dft", "known_error": "In our tests HSE06 left no gap in two magnets that are measured to have one of about 1 eV or more."}, "notes": ["The calculation keeps the crystal's symmetry, so it could miss a gap that needs orbitals or charges to order, or atoms to pair.", "The remaining notes are on the crystal's structure and ground state.", "Without a U, r²SCAN+rVV10 can turn an insulating sulfide or selenide with moments into a metal, as r²SCAN did GaV₄S₈ in our tests, though most such metals had no gap in HSE06 either.", "r²SCAN+rVV10 can give a metal moments that are too large, or that the real one lacks, and can choose the wrong order."], "values": {"band_gap_eV": 0.0}, "structure": {"cell": {"a": 6.471, "b": 3.654, "c": 9.212, "beta": 89.86}, "sites": [["Mn", "2e", 0.0769, 0.25, 0.3264], ["Ge", "2e", 0.4249, 0.25, 0.6978], ["Se", "2e", 0.0822, 0.25, 0.8247], ["Se", "2e", 0.3979, 0.25, 0.1651], ["Se", "2e", 0.772, 0.25, 0.5097]], "relaxed_in": "r²SCAN+rVV10", "starting_structure": "a calculated one from the Alexandria database"}, "ground_state": {"method": "r²SCAN+rVV10", "program": "dft", "energy_above_hull_meV_per_atom": 63, "band_gap_eV": 0.0, "magnetic_order": "ferromagnetic"}, "notes_on_the_results": {"notes": ["Neither spin has a gap at the Fermi level in HSE06."]}, "run_times": {"this_property": ["HSE06 single point with band energies, 2 runs (10 atoms, 72 k-points, bands at 6 k-points, spin-polarised): 3.4 to 5.3 min each on 16 vCPUs (AMD EPYC).", "PBEsol+U single point, 2 runs (10 atoms, 18 k-points, spin-polarised): 5 to 6 s each on 4 vCPUs (AMD EPYC).", "PBEsol+U search for the lowest filling of the orbitals (10 atoms, 18 k-points, spin-polarised, light settings): 4 s on 4 vCPUs (AMD EPYC).", "Together these used 2.4 vCPU-hours."]}}